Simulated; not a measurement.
{"formula": "C5H6N2S", "space_group": "C2/c", "property": "refractive index and optical absorption", "method": {"name": "r²SCAN+rVV10 by independent particles, moved to HSE06's gap, without excitons, local fields, phonons or spin–orbit coupling", "program": "dft", "known_error": "In our tests on three crystals of molecules or rare-gas atoms the refractive index was 6 to 9% too high, partly because their relaxed cells are denser than the measured ones."}, "notes": ["Local fields, which are strong in a molecule or a molecular ion, would lower the index most along its bonds, and can halve the birefringence.", "The onsets rest on HSE06's gap, which is too narrow in such crystals, and leave out excitons, which lower a real edge and so take back much of that error, or reverse it. In our two tests, that gap lay 0.3 and 0.4 eV above the measured edge of absorption.", "The remaining notes are on the crystal's structure and ground state.", "In a crystal of molecules, the gap in r²SCAN+rVV10 was typically 35 to 45% narrower than by G₀W₀ in our tests."], "structure": {"cell": {"a": 16.227, "b": 7.289, "c": 9.614, "beta": 100.71}, "sites": [["C", "8f", 0.0238, 0.2159, 0.4392], ["C", "8f", 0.0868, 0.1148, 0.3952], ["C", "8f", 0.1342, 0.2202, 0.6162], ["C", "8f", 0.1563, 0.1172, 0.506], ["C", "8f", 0.1799, 0.2624, 0.7549], ["H", "8f", 0.0182, 0.3468, 0.6316], ["H", "8f", 0.0394, 0.2466, 0.1133], ["H", "8f", 0.0824, 0.0452, 0.295], ["H", "8f", 0.2164, 0.0524, 0.5072], ["H", "8f", 0.2103, 0.287, 0.1088], ["H", "8f", 0.2141, 0.3725, 0.279], ["N", "8f", 0.0531, 0.2787, 0.5709], ["N", "8f", 0.2416, 0.2978, 0.2105], ["S", "8f", 0.1359, 0.3884, 0.871]], "relaxed_in": "r²SCAN+rVV10", "starting_structure": "a measured one from the Crystallography Open Database"}, "values": {"refractive_index_at_long_wavelengths": 1.94, "electronic_permittivity": 3.74, "refractive_index_at_589_nm": 2.04, "refractive_index_at_589_nm_by_polarisation": {"along b": 1.8, "at 22° from a": 1.97, "at 33° from c": 2.32}, "birefringence_at_long_wavelengths": 0.396, "birefringence_at_589_nm": 0.515, "abbe_number": 11, "onset_of_direct_absorption_at_1_per_μm_eV": 3.55, "onset_above_band_gap_eV": 0.01, "onset_of_direct_absorption_at_10_per_μm_eV": 3.59, "direct_absorption_at_589_nm_per_μm": 0, "efficiency_of_an_ideal_solar_cell_0.5_μm_thick_by_direct_absorption_percent": 1.1}, "ground_state": {"method": "r²SCAN+rVV10", "program": "dft", "energy_above_hull_meV_per_atom": 157, "magnetic_order": "none"}, "notes_on_the_results": {"notes": ["Every transition is moved up by 0.69 eV, which makes the least direct gap 3.55 eV, as in HSE06. That is also its band gap.", "The transition across r²SCAN+rVV10's least direct gap, at Γ, is weak: its Kane energy 2|p|²/m is 0.37 eV, as a mean over polarisations. Several states lie at each end, and the Kane energy is summed over those at one end. The first transition at that point whose mean Kane energy is 1 eV or more lies 0.32 eV higher. But absorption is strong just above that gap, so the transition across the least direct gap doesn't describe the edge.", "The polarisations' onsets lie close together: their spread, from where one reaches 1 per μm to where all do, is 0.03 eV.", "Up to 11 eV, the mean ε₂, smoothed by 0.1 eV, has peaks of 6.8 at 3.9 eV, 2.4 at 6.6 eV and 3.0 at 7.4 eV.", "The remaining notes are on the crystal's structure and ground state.", "Its volume ends 6% smaller than in the measured structure from which it began. The calculation leaves out thermal and zero-point expansion."]}, "run_times": {"this_property": ["HSE06 single point with band energies (56 atoms, 30 k-points, bands at 6 k-points): 31 s on 32 vCPUs (Intel Xeon).", "r²SCAN+rVV10 single point with independent-particle optics (56 atoms, 36 k-points, 220 bands, k·p interpolation between the k-points): 25 s on 16 vCPUs (AMD EPYC).", "r²SCAN+rVV10 single point with independent-particle optics (56 atoms, 36 k-points, 1 k-point for the optics, 79 empty bands): 17 s on 16 vCPUs (AMD EPYC).", "Together these used 28 vCPU-minutes."]}}